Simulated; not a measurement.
{"formula": "BaMoF7", "space_group": "P2_1/m", "property": "relaxed structure and formation energy", "method": {"name": "r²SCAN+U (U = 2.7 eV on Mo)", "program": "dft", "known_error": "On oxides and halides with a U in our tests, it missed measured formation enthalpies by 0.03 eV per atom and volumes by 1% on average. Its competing phases and elements may have used any of our builds. Put on one zero, their energies agreed within 0.13 meV per atom in nine of ten, but about one magnetic run in fifty ended in another state."}, "notes": ["The energies of the metals with a U, and of O₂, F₂ and Cl₂, each have a shift that is fitted to measured formation enthalpies.", "In our tests on fluorides of Cr and Co, the method favoured the metal's higher valence by about 0.2 eV per metal atom, which bears on the energy above the hull.", "A label such as F1 counts that element's sites, in the structure's order.", "The formation energy is relative to bcc Ba, Mo's fitted energy and F₂'s fitted energy.", "The gap in r²SCAN+U may be too narrow, but a U on Mo or W can also open a gap in a crystal that is really a metal.", "r²SCAN+U can choose the wrong magnetic order, or give one to a crystal that really has none.", "A U can give moments to a compound with one d electron that really has none, as it does the metal SrVO₃, and VO₂, whose ions really pair."], "caution": "Some of these results are doubtful; see the notes after them.", "values": {"formation_energy_eV_per_atom": -3.233, "energy_above_hull_meV_per_atom": 0, "band_gap_eV": 1.56, "gap_is_direct": false, "least_direct_gap_eV": 1.58, "density_g_per_cm3": 4.71, "volume_Å3_per_atom": 14.34, "magnetic_order": "ferromagnetic", "kind_of_order_is_decided_in_this_method": false, "net_moment_μB_per_formula_unit": 1.0, "dimensions_of_bonding": 3, "is_polar": false, "nearest_neighbours_Å": {"Mo–F": 1.9, "Ba–F": 2.65}, "neighbours": {"Ba": "10 F at 2.65 to 2.99 Å [1 more F at 3.52 Å]", "Mo": "7 F at 1.90 to 1.98 Å", "F1, F3 and F5": "1 Mo at 1.90 to 1.95 Å and 1 Ba at 2.65 to 2.73 Å", "F2 and F4": "1 Mo at 1.96 to 1.98 Å and 2 Ba at 2.76 to 2.99 Å"}, "shortest_distances_of_other_pairs_Å": {"Ba–Mo": 3.77}, "lowest_mixture_of_other_formulas": [{"formula": "BaMoF6", "space_group": "P-1", "share_of_atoms": 0.444, "formation_energy_eV_per_atom": -3.37, "structure_is_by_analogy": true}, {"formula": "MoF6", "space_group": "Pnma", "share_of_atoms": 0.389, "formation_energy_eV_per_atom": -2.567, "structure_is_from": "the Materials Project"}, {"formula": "BaF2", "space_group": "Fm-3m", "share_of_atoms": 0.167, "formation_energy_eV_per_atom": -4.197, "structure_is_from": "the Materials Project"}], "energy_above_that_mixture_meV_per_atom": -37}, "structure": {"cell": {"a": 5.006, "b": 7.483, "c": 6.909, "beta": 94.16}, "sites": [["Ba", "2e", 0.0351, 0.25, 0.3015], ["Mo", "2e", 0.4556, 0.25, 0.776], ["F", "2e", 0.1513, 0.25, 0.9329], ["F", "2e", 0.5789, 0.25, 0.5125], ["F", "2e", 0.6144, 0.25, 0.0428], ["F", "4f", 0.1984, 0.0802, 0.6439], ["F", "4f", 0.3272, 0.5408, 0.2062]], "relaxed_in": "r²SCAN+U (U = 2.7 eV on Mo)", "before_relaxation": {"source": "a guess, made by putting other elements into another crystal's structure, and relaxing or resizing it with learned potentials", "space_group": "P2_1/m", "cell": {"a": 5.022, "b": 7.466, "c": 6.961, "beta": 94.44}, "sites": [["Ba", "2e", 0.0319, 0.25, 0.3062], ["Mo", "2e", 0.4563, 0.25, 0.7746], ["F", "2e", 0.1702, 0.25, 0.9401], ["F", "2e", 0.5692, 0.25, 0.5113], ["F", "2e", 0.63, 0.25, 0.0331], ["F", "4f", 0.1984, 0.0796, 0.6439], ["F", "4f", 0.3321, 0.538, 0.2189]]}}, "notes_on_the_results": {"notes": ["A learned potential took the relaxation's first steps, and DFT finished it. Its relaxation looked for no distortion of lower symmetry, except any that an order of spins or orbitals brings. A separate calculation of its harmonic phonons, in the same method, gave an imaginary mode. That may mean that the crystal would distort at 0 K, but in a metal or a magnet it can also be only an error of that calculation. These values are for the structure as given.", "The hull is built from a list of measured and predicted phases of these elements, in the same method. Most of those were relaxed by a learned potential and then loosely by DFT, which in a few left the potential's cell as it was. Where a further search of such a phase's structure and magnetic order ended lower and lowers the hull, that result counts.", "The lowest orders that were compared lie within 1 meV per magnetic atom of each other, so in this method the crystal would order only below about 10 K, if at all, unless other pairs of spins couple more strongly.", "Through its 10 F, Ba shares a face with 1 Mo, edges with 2 Ba, and corners with 2 Ba and 7 Mo. Through its 7 F, Mo shares a face with 1 Ba, and corners with 7 Ba.", "Learned potentials relaxed some other structures of this formula and put them higher, and DFT didn't calculate them, so one may still be lower.", "The magnetic order is undecided, since the lowest states are too close to rank with confidence.", "The gap depends on the order: in r²SCAN+U and on the same k-points, another state, with opposed spins and no net moment, has a gap that is 0.06 eV wider.", "Occupations of the d shells' natural orbitals, out of 1 for each spin, with U = 2.7 eV on Mo: Mo, majority 0.97, 0.33, 0.32, 0.30, 0.27 and minority 0.31, 0.30, 0.29, 0.24, 0.19.", "The electrons with a U may settle in several states, and this is the lowest that a search found in this cell.", "The band gap is indirect, from Γ to the zone-boundary point k = (0, 0, 0.5). Both edges of the gap belong to the majority spin. The least direct gap within one spin lies at a point near k = (0.04, 0, −0.44). Here k is in the reciprocal axes of the conventional cell."]}, "run_times": {"relaxation_and_ground_state": ["The learned potential PET-MAD, first guess at the structure, which DFT may not use (18 atoms): 11 s on 4 vCPUs (AMD EPYC).", "r²SCAN+U single point, 11 runs (18 atoms): from 7 s (45 k-points, light settings) to 25 s (45 k-points, spin-polarised, light settings) on 4 vCPUs (AMD EPYC), summing to 3.0 min.", "r²SCAN+U single point, 12 runs (spin-polarised): from 11 s (36 atoms, 20 k-points, light settings) to 29 s (36 atoms, 80 k-points) on 16 vCPUs (AMD EPYC), summing to 2.9 min.", "r²SCAN+U search for the lowest filling of the orbitals, 2 runs (18 atoms, 12 k-points, spin-polarised, light settings): 11 s to 5.0 min each on 4 vCPUs (AMD EPYC).", "r²SCAN+U relaxation (18 atoms, 45 k-points, spin-polarised, 8 steps): 20 s on 16 vCPUs (AMD EPYC).", "r²SCAN+U single point with band energies, 3 runs (18 atoms, 160 k-points, spin-polarised): from 21 s (bands at 19 k-points) to 37 s (bands at 29 k-points) on 16 vCPUs (AMD EPYC), summing to 87 s.", "Together these used 1.8 vCPU-hours."]}}